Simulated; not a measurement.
{"series": "Ru(EtCp)* + O* → Ru(cyclo[C(CHCH3)CHCHCHCH])* + OH* (EtCp is ethylcyclopentadienyl, C7H9), on the clean faces of conductors", "what_changes": "the face", "about": "These values are gathered from the members' own records, and the series may have further members that aren't given here. A pair of members is compared in the methods that have both. The methods disagree on it if two put it in opposite orders, each by more than any stated margin, and it's otherwise too close to tell if one is within that margin. Signs are counted likewise. A percentage is null where the mean size is within the margin. Agreement between methods doesn't show that they're right.", "quantities": [{"quantity": "the reaction's energy, in eV", "methods_and_checks": ["Plane-wave PAW DFT. rev-vdW-DF2 made the structures and vibrations, from starts that learned potentials proposed, and r²SCAN+rVV10, optB88-vdW and RPBE are single points on those structures. optB88-vdW is close kin to rev-vdW-DF2, so their agreement shows little, and RPBE has no dispersion, so it binds large fragments too weakly. A star marks what is adsorbed. Each fragment is alone in its cell on a clean face, where a film that grows is crowded and rough. Energies are electronic, with no zero-point energy unless they say so. Against 9 binding energies of H, O and small molecules on Ru, Rh and Ir, derived from measurements, the mean absolute error was 0.33 eV (29% of the mean size) in rev-vdW-DF2, 0.49 (43%) in r²SCAN+rVV10, 0.33 (29%) in optB88-vdW and 0.29 (25%) in RPBE. In rev-vdW-DF2, all of them were too strong. RPBE's error is mostly that of NH₃ and two alkanes, which it binds too weakly or not at all. In rev-vdW-DF2, 7 differences between them of over 0.2 eV (0.61 on average) were 25% off, and 100% had the right sign. So rev-vdW-DF2 missed our pass mark (0.2 eV and 25%, with differences under 50% off and 85% right in sign). Trends between faces are barely tested. No measured case had a halogen, a precursor or a large ligand, or was on Mo or a compound. In all 26 whole reactions that were checked against tabulated enthalpies (of metal halides, carbonyls and RuO₄), all four methods put the way from the gaseous precursor to the film too far uphill, by a mean 1.6 to 1.9 eV a molecule (47% to 57% of the mean size). Their spread doesn't show this error, and how it's shared among the steps is unknown."], "members": [{"member": "Ru(0001)", "note": "Ru(cyclo[C(CHCH3)CHCHCHCH])* has a ring that lies on the slab, and holds its Ru by only one carbon, so it's well on the way to splitting.", "rev-vdW-DF2": 0.57, "r²SCAN+rVV10": 0.57, "optB88-vdW": 0.78, "RPBE": 1.54}, {"member": "Ru(10-11)", "note": "Ru(cyclo[C(CHCH3)CHCHCHCH])* has a ring that lies on the slab, and holds its Ru by only one carbon, so it's well on the way to splitting.", "rev-vdW-DF2": 0.12, "r²SCAN+rVV10": 0.02, "optB88-vdW": 0.26, "RPBE": 0.75}], "agreement": {"margin": 0.05, "all methods but RPBE": {"on_each_member's_sign": {"agree": 1, "disagree": 0, "too_close_to_tell": 1}, "on_each_pair's_order": {"agree": 1, "disagree": 0}}, "all methods": {"on_each_member's_sign": {"agree": 1, "disagree": 0, "too_close_to_tell": 1}, "on_each_pair's_order": {"agree": 1, "disagree": 0}}, "r²SCAN+rVV10 against rev-vdW-DF2": {"on_each_member's_sign": {"agree": 1, "disagree": 0, "too_close_to_tell": 1}, "on_each_pair's_order": {"agree": 1, "disagree": 0}, "mean_difference": -0.05, "mean_absolute_difference_as_percent_of_the_mean_size": 14.5, "mean_absolute_difference_in_changes_between_members_as_percent_of_their_mean_size": 22.2}, "optB88-vdW against rev-vdW-DF2": {"on_each_member's_sign": {"agree": 2, "disagree": 0}, "on_each_pair's_order": {"agree": 1, "disagree": 0}, "mean_difference": 0.175, "mean_absolute_difference_as_percent_of_the_mean_size": 50.7, "mean_absolute_difference_in_changes_between_members_as_percent_of_their_mean_size": 15.6}, "RPBE against rev-vdW-DF2": {"on_each_member's_sign": {"agree": 2, "disagree": 0}, "on_each_pair's_order": {"agree": 1, "disagree": 0}, "mean_difference": 0.8, "mean_absolute_difference_as_percent_of_the_mean_size": 231.9, "mean_absolute_difference_in_changes_between_members_as_percent_of_their_mean_size": 75.6}}}, {"quantity": "the barrier, as the rise from the reactants to the highest of them, the top and the products, in eV", "methods_and_checks": ["Plane-wave PAW DFT. rev-vdW-DF2 made the structures and vibrations, from starts that learned potentials proposed, and r²SCAN+rVV10, optB88-vdW and RPBE are single points on those structures. optB88-vdW is close kin to rev-vdW-DF2, so their agreement shows little, and RPBE has no dispersion, so it binds large fragments too weakly. A star marks what is adsorbed. Each fragment is alone in its cell on a clean face, where a film that grows is crowded and rough. Energies are electronic, with no zero-point energy unless they say so. Against 15 barriers of small molecules on Ru, Rh, Ir and NiAl, derived from measurements (three are those of functionals that match molecular beams, one of them RPBE), the mean absolute error was 0.41 eV (46% of the mean size) in rev-vdW-DF2, 0.50 (55%) in r²SCAN+rVV10, 0.35 (39%) in optB88-vdW and 0.16 (18%) in RPBE. On average rev-vdW-DF2 put the 7 from the gas 0.56 eV (77%) too low, the 5 splittings on the surface 0.29 eV (31%) too low and the 3 recombinations 0.28 eV (22%) too high. In rev-vdW-DF2, 29 differences between them of over 0.2 eV (0.87 on average) were 58% off, and 86% had the right sign. So rev-vdW-DF2 missed our pass mark (0.2 eV and 25%, with differences under 50% off and 85% right in sign). RPBE met it. Trends between faces are barely tested. No measured case had a halogen, a precursor or a large ligand, or was on Mo or a silicide. In all 26 whole reactions that were checked against tabulated enthalpies (of metal halides, carbonyls and RuO₄), all four methods put the way from the gaseous precursor to the film too far uphill, by a mean 1.6 to 1.9 eV a molecule (47% to 57% of the mean size). Their spread doesn't show this error, and how it's shared among the steps is unknown."], "members": [{"member": "Ru(0001)", "note": "Ru(cyclo[C(CHCH3)CHCHCHCH])* has a ring that lies on the slab, and holds its Ru by only one carbon, so it's well on the way to splitting. ", "rev-vdW-DF2": 1.49, "r²SCAN+rVV10": 1.64, "optB88-vdW": 1.52, "RPBE": 1.54}, {"member": "Ru(10-11)", "note": "Ru(cyclo[C(CHCH3)CHCHCHCH])* has a ring that lies on the slab, and holds its Ru by only one carbon, so it's well on the way to splitting. ", "rev-vdW-DF2": 1.46, "r²SCAN+rVV10": 1.56, "optB88-vdW": 1.46, "RPBE": 1.43}], "agreement": {"margin": 0.05, "all methods but RPBE": {"on_each_member's_sign": {"agree": 2, "disagree": 0}, "on_each_pair's_order": {"agree": 0, "disagree": 0, "too_close_to_tell": 1}}, "all methods": {"on_each_member's_sign": {"agree": 2, "disagree": 0}, "on_each_pair's_order": {"agree": 0, "disagree": 0, "too_close_to_tell": 1}}, "r²SCAN+rVV10 against rev-vdW-DF2": {"on_each_member's_sign": {"agree": 2, "disagree": 0}, "on_each_pair's_order": {"agree": 0, "disagree": 0, "too_close_to_tell": 1}, "mean_difference": 0.125, "mean_absolute_difference_as_percent_of_the_mean_size": 8.5, "mean_absolute_difference_in_changes_between_members_as_percent_of_their_mean_size": null}, "optB88-vdW against rev-vdW-DF2": {"on_each_member's_sign": {"agree": 2, "disagree": 0}, "on_each_pair's_order": {"agree": 0, "disagree": 0, "too_close_to_tell": 1}, "mean_difference": 0.015, "mean_absolute_difference_as_percent_of_the_mean_size": 1.0, "mean_absolute_difference_in_changes_between_members_as_percent_of_their_mean_size": null}, "RPBE against rev-vdW-DF2": {"on_each_member's_sign": {"agree": 2, "disagree": 0}, "on_each_pair's_order": {"agree": 0, "disagree": 0, "too_close_to_tell": 1}, "mean_difference": 0.01, "mean_absolute_difference_as_percent_of_the_mean_size": 2.7, "mean_absolute_difference_in_changes_between_members_as_percent_of_their_mean_size": null}}}]}